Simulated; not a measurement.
{"property": "capture of carriers at a defect's level", "host": "crystalline InGaZnO₄, with Ga and Zn ordered in rows", "formula": "InGaZnO4", "space_group": "P2/m", "defect": "Ga on a site of Zn next to N on a site of O", "symbol": "Ga_Zn–N_O", "level": "(+2/+1)", "method": "Every value is calculated by DFT, and not measured, in a plane-wave PAW program. The cell has 168 sites, on r²SCAN's lattice. Each charge's start came from a search of many sites, shapes and spins in r²SCAN and HSE06, on an earlier build. HSE06 relaxed those starts. To find two states that a downhill path joins, one charge's structure is then given the other charge and relaxed. There is no spin–orbit coupling, dispersion term, vibrational entropy or narrowing of the gap by vibrations.", "no_result_in_HSE06": "When the lowest Ga_Zn–N_O(+2) was given an electron, a carrier stayed spread over the cell as it relaxed. When the lowest Ga_Zn–N_O(+1) was given a hole, it relaxed to a state 0.96 eV above the lowest Ga_Zn–N_O(+2). No two localised states with their level in the gap were obtained. So it has no curves, which doesn't show that the real defect lacks this level.", "run_times": ["HSE06 relaxation and search for lower electronic states in the DFT code, 4 runs (168 atoms): 23 to 107 s each on one H100."]}